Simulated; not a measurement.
{"formula": "MgAu5", "space_group": "C2/m", "property": "orbital make-up of the electronic states", "method": {"name": "r²SCAN, with Löwdin's projections of the states", "program": "our DFT code", "known_error": "In our tests on 61 crystals, our DFT code and VASP agreed within 0.05 eV on a centre and 1 point on a share nine times in ten, but another choice of orbitals often changes a share by 10 to 60% of itself, and typically moves a centre by 0.1 eV, or by 0.3 for an early metal's d and 0.7 for a metal's p."}, "notes": ["Our DFT code projects the states on free atoms' orbitals, made orthogonal by Löwdin's method, and our own script averages over energy, so counts and shares are approximate.", "A shell's centre is the mean energy of the middle 80% of its filled states, over all its element's atoms, and its marks are the means around their 10% and 90% points. Its count includes its share of the bonds, so a formally empty shell has one too.", "Energies are from the Fermi level, and states are counted down to −12 eV. A shell may have gaps between its marks, so its centre is a mean and needn't be a level. Weight in a distant band can pull a mark far out, and the centre too.", "Densities of states are of both spins, and are converged to about 5%, except beside narrow peaks and in dips. Those at the Fermi level are averaged over about 0.1 eV, so beside a steep edge they take in its tail.", "These states are calculated without spin–orbit coupling, which would split Au 5d."], "caution": "Some of these results are doubtful; see the notes after them.", "structure": {"cell": {"a": 5.03, "b": 8.772, "c": 5.052, "beta": 110.32}, "sites": [["Mg", "2a", 0, 0, 0], ["Au", "2d", 0, 0.5, 0.5], ["Au", "4g", 0, 0.3334, 0], ["Au", "4h", 0, 0.1635, 0.5]], "relaxed_in": "r²SCAN", "starting_structure": "a calculated one from the Alexandria database"}, "values": {"filled_shells": {"Au 5d": {"electrons_per_atom": 9.8, "centre_eV": -4.58, "lower_mark_eV": -6.5, "upper_mark_eV": -2.7}}, "states_at_the_fermi_level_per_eV_per_atom": 0.28, "mean_states_per_eV_per_atom_in_ranges_from_the_fermi_level": {"−1.5 to 0 eV": 0.28, "−0.3 to 0 eV": 0.27, "0 to 0.3 eV": 0.27, "0 to 1.5 eV": 0.27}, "shares_at_the_fermi_level_percent": {"Au 5d": 24, "the rest": 76}, "states_at_the_fermi_level_per_eV_per_atom_of_its_element": {"Au 5d": 0.079}}, "ground_state": {"method": "r²SCAN", "program": "our DFT code", "energy_above_hull_meV_per_atom": 21, "magnetic_order": "none"}, "notes_on_the_results": {"notes": ["Within 1.5 eV of the Fermi level the density of states, per eV and atom and averaged over about 0.1 eV, is highest (0.31) at −0.90 eV. Within 1.5 eV of the Fermi level it is lowest (0.25) at −0.30 eV.", "The rest of the states lies in shells that aren't named, such as most elements' outer s, or in no orbital, as between the atoms. At the Fermi level it is so large that the named shells are a poor description. Most metals' empty p shells aren't projected on, so their neighbours' counts and shares take in part of that weight.", "The remaining notes are on the crystal's structure and ground state.", "Another structure of this formula, one from Alexandria in space group Cmmm, lies 18 meV per atom below the crystal."]}, "run_times": {"this_property": ["Our DFT code, r²SCAN single point with density of states (6 atoms, 648 k-points, 3,584-point k-mesh for the density of states): 40 s on 16 vCPUs (Intel Xeon)."]}}